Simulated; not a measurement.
{"formula": "NiAl", "space_group": "Pm-3m", "property": "the elastic constants, and the bulk, shear and Young's moduli, in a hybrid", "method": {"name": "small strains in a hybrid, starting from the crystal as relaxed in HSEsol", "program": "dft", "run_in": "HSEsol", "as_run": ["The DFT code strained the relaxed crystal in HSEsol. Its stresses are corrected for a coarse k-mesh by runs of r²SCAN. r²SCAN has next to no gap there, so that correction is rough."], "in_general": "The crystal is strained slightly along each independent direction, in the hybrid that relaxed it and its own magnetic order. Each cell's atoms are relaxed on a coarse k-mesh, and r²SCAN's change of stress on a fine one corrects for that, except in a magnetic or correlated insulator, or where a strain nearly closes r²SCAN's gap. The moduli are Hill's means at 0 K. The DFT code relaxes the crystal and each strained cell's atoms, and gives the stresses. Our own scripts combine them and fit the constants."}, "caution": "Some of these results are doubtful; see the notes after them.", "structure": {"cell": {"a": 2.844}, "sites": [["Ni", "1a", 0, 0, 0], ["Al", "1b", 0.5, 0.5, 0.5]], "relaxed_in": "HSEsol", "starting_structure": "a measured one from the Crystallography Open Database"}, "values": {"bulk_modulus_in_GPa": 182, "shear_modulus_in_GPa": 88, "Young's_modulus_in_GPa": 228}, "notes_on_the_results": {"notes": ["The DFT code strained the relaxed crystal in HSEsol. Its stresses are corrected for a coarse k-mesh by runs of r²SCAN. r²SCAN has next to no gap there, so that correction is rough.", "Elastic constants in GPa (atoms relaxed under strains of about 2%): C₁₁ = 250, C₁₂ = 149, C₄₄ = 129.", "A polycrystal, by Hill's mean: bulk modulus 182 GPa, shear modulus 88.4 GPa, Young's modulus 228 GPa, Poisson's ratio 0.29.", "With 2,916 k-points on the coarse mesh in place of 2,048, the bulk and shear moduli are 182 and 83.1 GPa, and single strains' stiffnesses move by up to 14%.", "Held at the hybrid's lattice and not its own, and with its atoms relaxed, r²SCAN gives a bulk modulus of 193 GPa and a shear modulus of 90.5 GPa."], "on_the_method": {"caveats": ["With 2,916 k-points on the coarse mesh in place of 2,048, the bulk and shear moduli are 182 and 83.1 GPa, and single strains' stiffnesses move by up to 14%."]}}, "run_times": {"this_calculation": ["r²SCAN relaxation in a fixed cell for the elastic constants (2 atoms, 29×29×29 k-mesh, 1 step): 16 s on 4 vCPUs (Intel Xeon).", "r²SCAN relaxation in a fixed cell for the elastic constants, 2 runs (2 atoms, 29×29×29 k-mesh, 1 step): 9 to 15 s each on 16 vCPUs (AMD EPYC).", "HSEsol relaxation in a fixed cell for the elastic constants, 2 runs (2 atoms, 2,048 k-points, 1 step): 37 to 95 s each on 16 vCPUs (AMD EPYC).", "r²SCAN single point for the elastic constants, 6 runs (2 atoms): from 3 s (2,048 k-points) to 49 s (29×29×29 k-mesh) on 4 vCPUs, summing to 89 s.", "HSEsol single point for the elastic constants, 2 runs (2 atoms, 2,916 k-points): 89 s to 2.5 min each on 16 vCPUs.", "Together these used 1.9 vCPU-hours."]}}